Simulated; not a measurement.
{"formula": "ScHf4N5", "space_group": "R-3m", "property": "relaxed structure and formation energy", "method": {"name": "r²SCAN", "program": "dft", "known_error": "On compounds other than oxides and halides in our tests, it missed measured formation enthalpies by 0.06 eV per atom and volumes by 1.6% on average. Its competing phases and elements may have used any of our builds. Put on one zero, their energies agreed within 0.13 meV per atom in nine of ten, but about one magnetic run in fifty ended in another state."}, "notes": ["A learned potential took the relaxation's first steps, and DFT finished it. No distortion of lower symmetry was looked for, except any that an order of spins or orbitals brings, so the crystal may be unstable against one.", "The values with spin–orbit coupling rest on a further run, with no atom moved. All the others leave it out.", "The hull is built from a list of measured and predicted phases of these elements, in the same method. Most of those were relaxed by a learned potential and then loosely by DFT, which in a few left the potential's cell as it was.", "In our tests the cohesive energies of 22 transition metals missed by 0.4 eV per atom on average, and a compound carries its elements' errors in proportion.", "The states at the Fermi level are averaged over about 0.1 eV.", "A label such as Hf1 counts that element's sites, in the structure's order.", "The formation energy is relative to hcp Sc (ferromagnetic in r²SCAN, unlike the real metal; the moments lower that metal by about 40 meV per Sc atom), hcp Hf and N₂ molecules."], "values": {"formation_energy_eV_per_atom": -1.973, "energy_above_hull_meV_per_atom": 22, "cohesive_energy_eV_per_atom": 7.32, "band_gap_eV": 0.0, "states_at_fermi_level_per_eV_per_atom": 0.28, "unenhanced_sommerfeld_coefficient_mJ_per_K2_per_mol_of_atoms": 0.67, "density_g_per_cm3": 11.93, "volume_Å3_per_atom": 11.54, "magnetic_order": "none", "formation_energy_with_spin_orbit_eV_per_atom": -1.969, "band_gap_with_spin_orbit_eV": 0.0, "states_at_fermi_level_with_spin_orbit_per_eV_per_atom": 0.27, "dimensions_of_bonding": 3, "is_polar": false, "nearest_neighbours_Å": {"Hf–N": 2.24, "Sc–N": 2.27}, "neighbours": {"Sc": "6 N at 2.27 Å, 6 Hf at 3.19 Å and 6 Sc at 3.20 Å [ScN₆ octahedron]", "Hf1": "6 N at 2.26 Å and 12 Hf (9 at 3.20 and 3 at 3.21 Å) [HfN₆ octahedron]", "Hf2": "6 N (3 at 2.24 and 3 at 2.26 Å), 3 Sc at 3.19 Å and 9 Hf at 3.20 Å [HfN₆ octahedron]", "N1": "6 Hf at 2.26 Å", "N2": "6 Hf at 2.26 Å", "N3": "3 Hf at 2.24 Å and 3 Sc at 2.27 Å"}, "lowest_mixture_of_other_formulas": [{"formula": "HfN", "space_group": "P6_3/mmc", "share_of_atoms": 0.6, "formation_energy_eV_per_atom": -1.918, "structure_is_from": "OQMD"}, {"formula": "ScHfN2", "space_group": "R-3m", "share_of_atoms": 0.4, "formation_energy_eV_per_atom": -2.111, "structure_is_from": "Alexandria"}], "energy_above_that_mixture_meV_per_atom": 22}, "structure": {"cell": {"a": 3.196, "c": 39.115}, "sites": [["Sc", "3a", 0, 0, 0], ["Hf", "6c", 0, 0, 0.2002], ["Hf", "6c", 0, 0, 0.3997], ["N", "3b", 0, 0, 0.5], ["N", "6c", 0, 0, 0.0998], ["N", "6c", 0, 0, 0.2995]], "relaxed_in": "r²SCAN", "before_relaxation": {"source": "a calculated one, made by putting other elements into a structure from the Materials Project or the Crystallography Open Database and relaxing it with the learned potential PET-OMat", "space_group": "R-3m", "cell": {"a": 3.203, "c": 39.245}, "sites": [["Sc", "3a", 0, 0, 0], ["Hf", "6c", 0, 0, 0.2002], ["Hf", "6c", 0, 0, 0.3998], ["N", "3b", 0, 0, 0.5], ["N", "6c", 0, 0, 0.0998], ["N", "6c", 0, 0, 0.2994]]}}, "notes_on_the_results": {"notes": ["Through its 6 N, Sc shares edges with 6 Sc and 6 Hf, and corners with 6 Hf. Through its 6 N, Hf1 shares edges with 12 Hf, and corners with 6 Hf (Hf–N–Hf 180°). Through its 6 N, Hf2 shares edges with 3 Sc and 9 Hf, and corners with 3 Sc and 3 Hf (Hf–N–Hf 180°).", "Another structure of this formula, one from Alexandria in space group I4/m, lies 11 meV per atom below the crystal. That structure has a formation energy of −1.984 eV per atom and 11.5 Å³ per atom, and is listed with 10 atoms in its primitive cell. On its own mesh of k-points, that structure's gap is zero in r²SCAN.", "The HfN in the mixture lies 39 meV per atom below a measured form, which is in space group Fm-3m (COD 1539063).", "No lower state came from starting with parallel spins."]}, "run_times": {"relaxation_and_ground_state": ["r²SCAN single point, 5 runs (10 atoms): from 4 s (361 k-points, light settings) to 17 s (1,024 k-points) on 4 vCPUs, summing to 44 s.", "r²SCAN relaxation (10 atoms, 361 k-points, 5 steps): 10 s on 4 vCPUs (AMD EPYC 9R14).", "r²SCAN single point with band energies (10 atoms, 400 k-points, bands at 196 k-points): 22 s on 4 vCPUs (AMD EPYC).", "r²SCAN single point with density of states (10 atoms, 196 k-points, 1,568-point k-mesh for the density of states): 16 s on 4 vCPUs (Intel Xeon Platinum 8488C).", "r²SCAN+SOC single point with density of states (10 atoms, 196 k-points, 1,568-point k-mesh for the density of states): 35 s on 4 vCPUs (Intel Xeon 6975P-C).", "Together these used 8.5 vCPU-minutes."]}}